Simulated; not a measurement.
{"formula": "Y2Hf2O7", "space_group": "Fd-3m", "property": "effective masses", "method": {"name": "r²SCAN without spin–orbit coupling or phonons, as the bare bands' conductivity masses, averaged over each edge's carriers at 300 K", "program": "The DFT code and BoltzTraP2 26.3.1", "known_error": "In our tests against HSE06 with spin–orbit coupling, r²SCAN's mean masses were 8% off for the electrons of 12 semiconductors and 13% off for the holes of nine, which were mostly too light."}, "notes": ["The distance to the next band is the least at one k-point, among the states within 0.1 eV of the edge.", "Spin–orbit coupling splits a degenerate valence top, and in our tests on nine cubic crystals made the holes' density-of-states mass 1.8 times lighter.", "The remaining notes are on the crystal's structure and ground state.", "The gap in r²SCAN is typically 20 to 30% too narrow, by our tests."], "structure": {"origin_choice": 2, "cell": {"a": 10.457}, "sites": [["Y", "16c", 0, 0, 0], ["Hf", "16d", 0.5, 0.5, 0.5], ["O", "8a", 0.125, 0.125, 0.125], ["O", "48f", 0.4117, 0.125, 0.125]], "relaxed_in": "r²SCAN", "starting_structure": "a calculated one from the Materials Project"}, "values": {"electron_mass_mₑ": 0.72, "electron_density_of_states_mass_mₑ": 0.69, "effective_density_of_conduction_states_at_300_K_per_cm3": 1.4e+19, "conduction_bottom_at": "Γ", "distance_to_the_next_conduction_band_eV": 1.59, "hole_mass_mₑ": 1.4, "hole_density_of_states_mass_mₑ": 4.0, "effective_density_of_valence_states_at_300_K_per_cm3": 2e+20, "valence_top_at": "Γ", "distance_to_the_next_valence_band_eV": 0.0}, "ground_state": {"method": "r²SCAN", "program": "dft", "energy_above_hull_meV_per_atom": 34, "magnetic_order": "none"}, "notes_on_the_results": {"notes": ["Three bands meet at the valence top."]}, "run_times": {"this_property": ["r²SCAN single point with band energies, 2 runs (22 atoms, 3×3×3 k-mesh): 12 s (bands at 26 k-points) and 17 s (bands at 16 k-points) on 4 vCPUs (AMD EPYC).", "r²SCAN single point with band energies, 4 runs (22 atoms, 3×3×3 k-mesh): from 15 s (bands at 80 k-points) to 75 s (bands at 320 k-points) on 16 vCPUs, summing to 2.2 min.", "BoltzTraP2, band interpolation and Boltzmann transport (22 atoms, 5 bands, 300 irreducible k-points): 11 s on 4 vCPUs (AMD EPYC).", "Together these used 38 vCPU-minutes."]}}